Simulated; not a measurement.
{"formula": "Fe13Ni3", "space_group": "Amm2", "property": "magnetic ground state among collinear orders", "method": {"name": "r²SCAN", "program": "dft", "known_error": "On metals of V to Ni other than oxides and halides in our tests, it told rightly whether a magnet has a net moment or is an antiferromagnet in 82 of 96, made strong magnets' net moments 14% too large on average, and gave moments to 13 of 22 that have no magnetic order. Its competing phases and elements may have used any of our builds. Put on one zero, their energies agreed within 0.13 meV per atom in nine of ten, but about one magnetic run in fifty ended in another state."}, "notes": ["The moments are spins alone, and a site's is that within a sphere whose radius is about 0.4 of its atom's shortest bond.", "A label such as Fe1 counts that element's sites, in the structure's order.", "Moments that are too large can reverse the polarisation's sign, as they do in iron.", "r²SCAN puts the magnetic metals Cr, Fe and Co too low in energy beside many of their compounds, so one that has been made can seem unstable, most of all where that element is among its competing phases.", "In our tests r²SCAN made most magnetic metals' net moments too large, a few by over half. A weak moment can be several times too large, and even a large one may not be real."], "caution": "Some of these results are doubtful; see the notes after them.", "values": {"magnetic_order": "ferromagnetic", "kind_of_order_is_decided_in_this_method": true, "net_moment_μB_per_formula_unit": 38.33, "magnetisation_T": 2.41, "site_moments_μB": {"Fe1": 2.87, "Fe2": 2.91, "Fe3": 2.92, "Fe4": 2.85, "Fe5": 2.91, "Fe6": 2.88, "Fe7": 2.81, "Ni1": 0.96, "Ni2": 1.02}, "spin_polarisation_at_fermi_level_percent": -60, "list_of_orders": [{"order": "parallel spins", "energy_meV_per_magnetic_atom": 0}, {"order": "spins opposed in none of the Fe4–Ni1 pairs at 2.44 Å, none of the Fe3–Fe4 pairs at 2.46 Å, none of the Fe4–Fe5 pairs at 2.46 Å, all of the Fe1–Fe7 pairs at 2.47 Å and none of the Fe2–Fe4 pairs at 2.48 Å", "energy_meV_per_magnetic_atom": 82}, {"order": "spins opposed in none of the Fe4–Ni1 pairs at 2.44 Å, none of the Fe3–Fe4 pairs at 2.46 Å, none of the Fe4–Fe5 pairs at 2.46 Å, none of the Fe1–Fe7 pairs at 2.47 Å and all of the Fe2–Fe4 pairs at 2.48 Å", "energy_meV_per_magnetic_atom": 95}, {"order": "spins opposed in all of the Fe4–Ni1 pairs at 2.44 Å, none of the Fe3–Fe4 pairs at 2.46 Å, none of the Fe4–Fe5 pairs at 2.46 Å, none of the Fe1–Fe7 pairs at 2.47 Å and none of the Fe2–Fe4 pairs at 2.48 Å (0.4 μB on Ni)", "energy_meV_per_magnetic_atom": 171}]}, "structure": {"cell": {"a": 5.683, "b": 8.089, "c": 8.079}, "sites": [["Fe", "2a", 0, 0, 0], ["Fe", "2a", 0, 0, 0.4977], ["Fe", "2b", 0.5, 0, 0.5], ["Fe", "4c", 0.2506, 0, 0.7492], ["Fe", "4d", 0, 0.2482, 0.7494], ["Fe", "4e", 0.5, 0.2462, 0.2493], ["Fe", "8f", 0.2506, 0.2489, 0.9998], ["Ni", "2b", 0.5, 0, 0.9949], ["Ni", "4c", 0.2468, 0, 0.2507]], "relaxed_in": "r²SCAN", "starting_structure": "a calculated one from the Alexandria database"}, "ground_state": {"method": "r²SCAN", "program": "dft", "energy_above_hull_meV_per_atom": 15}, "notes_on_the_results": {"notes": ["By their coarse meshes of k-points, the list's energies can be several meV off.", "The polarisation is averaged over about 0.1 eV, and is negative since it favours the minority spin.", "This is the lowest state found from 49 collinear starts. The list's distances and energies, per Fe or Ni atom, are from rougher runs with fewer k-points, on the structure relaxed from parallel spins. With the two compared states relaxed and with the full k-points, the best other state lies 79 meV per Fe or Ni atom higher. The list leaves out further states, from +99 up."]}}